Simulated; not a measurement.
{"material": "amorphous SiO₂/largely crystalline HfO₂ with an oxide layer of Ba, at 3.6×10¹⁴ cations/cm²", "family": "thinner and thicker dipole layers between amorphous silica and largely crystalline hafnia", "design": {"dopant": "Ba", "codopant": null, "share": 50, "cations": 4}, "added_cations_1e14_per_cm2": {"Ba": 3.63}, "method": "Learned potentials made this structure. NEP89 quenched the two films, and PET-MAD relaxed them, and then, with every mass set to 25 u, melted the middle of the stack at 5000 K, held it at 3200 K for 4.5 ps, cooled it to 1400 K in 9 ps and then to 100 K, and relaxed it. r²SCAN in our DFT code at 500 eV (PAW, Γ point, dipole correction) then relaxed it for up to 12 steps, towards 0.12 eV/Å. Atoms tagged 0 stayed where the potentials put them, and those tagged 2 moved as one body. The undoped stacks' and crystalline oxides' values were calculated beforehand in our DFT code, with the same PAW files. A threshold shift is the vacuum step of a blank, which is the same stack with a layer of HfO₂, less this stack's. The blank's layer has as many cations as this one. What HSE06 adds to the blank is taken from a blank with eight. No cell was tested for whether bonds still join the silica to the hafnia.", "check_against_measurements": {"summary": "At these doses this method failed its check, on La, Al and Y. With 4 cations their shifts from the blank were 0.165 V off (root mean square), where predicting no shift gives 0.166, and with 12 they were 0.37 V off, against 0.29. From the stack with no layer, which wasn't the check's zero, they were 0.05 and 0.20 V off. At both doses the three came out in the measured order, and differences between them were 0.04 and 0.31 V off, against 0.26 and 0.47 for predicting none. The measured values were interpolated or scaled from other doses. The other elements, and the gap, thickness and energy, are unchecked.", "properties": {}}, "limits": "There is no silicon channel, gate metal or fixed charge, and the layer was put at the interface by hand. The potentials have no explicit long-range electrostatics. PET-MAD's energies favour large dipoles more than r²SCAN's do, so it probably exaggerates differences between layers. The slab's free faces can set its gap. The melt's height is fixed by an assumed volume for each oxide, which the added thickness mostly repeats.", "zero_of_the_shifts": "The blank only adds HfO₂ to HfO₂, which should shift nothing, yet its vacuum step lies 0.21 ± 0.05 V from that of the stack with no layer, for an unknown cause. So the zero of these shifts is unsure by about that much, and those from the blank were mostly more negative than the measured ones.", "cells": 127, "threshold_shift_V": {"mean": -0.871, "standard_error": 0.087}, "added_thickness_angstrom": {"mean": 1.582, "standard_error": 0.027}, "slab_gap_r2SCAN_plus_HSE06_opening_eV": {"mean": 4.843, "standard_error": 0.061}, "energy_per_cation_from_crystalline_oxide_eV": {"mean": -1.877, "standard_error": 0.067}, "single_cells_shifts_V": [-0.66, -1.94, -1.2, -0.4, -1.65, 0.42, -0.3, -0.98, -4.78, -0.65, -0.36, -0.44, -1.84, -1.46, -1.58, -2.3, -0.37, -0.65, -0.36, -0.07, -0.3, -0.47, -2.42, 0.39, -1.06, -1.93, -0.12, -0.51, -1.26, -1.95, -2.32, -0.75, -0.55, 0.0, -1.4, -1.76, -1.06, 0.66, -0.31, -2.26, -1.14, -0.56, -1.86, -1.71, -0.01, -0.12, -0.04, -0.93, -1.95, 0.26, -1.83, -1.48, -0.21, -0.5, 0.84, -1.69, -1.88, -0.59, -1.09, -0.4, -0.92, -0.28, -0.5, -0.69, 0.86, 0.34, -1.47, -0.33, 1.6, -0.4, -1.82, 1.29, 1.03, -0.46, -1.73, -0.73, -0.53, -0.84, -1.42, -1.79, 0.7, 0.29, -0.72, -0.17, -0.5, -0.37, -2.92, -1.86, -1.2, -0.01, -0.26, -1.65, -0.08, -0.84, -0.12, -1.04, -0.64, -2.14, 0.58, -0.82, -2.54, 0.12, -0.16, -1.19, -2.34, -0.48, -2.24, -0.37, -2.28, -0.25, -0.69, -1.91, -0.47, -0.77, 0.1, -1.95, -0.45, -0.64, -0.84, -1.56, -0.66, -1.88, -3.04, -0.52, -2.87, 0.48, -0.93], "report": "Means over 127 cells, each ± its standard error. Learned potentials melted, quenched and relaxed them, and r²SCAN relaxed their middles further.\nLeft out: 1 because an atom of the melt reached an outer face.\nThreshold shift from the blank: −0.87 ± 0.09 V. Single cells scatter by 0.98 V, with quartiles of −1.65, −0.66 and −0.30 V.\nThat is a dipole of −0.64 ± 0.06 D for each added cation, counted positive where the hafnia's side is positive.\nFrom the stack with no layer, the shift would be −0.66 ± 0.08 V. At this dose that zero came nearer the measurements, on the three elements that were compared.\nFormal ionic charges on the same atoms, with no electronic screening, would give −1.00 ± 0.33 V from the blank.\nIn 4 of the cells, HSE06 at fixed atoms moves the shift by −0.04 ± 0.01 V. That isn't included.\nNo measured shift was compared for Ba.\nBa: effective coordination number 5.3, with Ba–O bonds of 2.69 Å. Of its oxygens, 56% also bind Si and 60% Hf. Its depths have a standard deviation of 1.3 Å.\nAgainst the stack with no layer, Si–O–Si bridges change by −0.1 ± 0.2 a cell, and oxygens on just one Si by +0.3 ± 0.3. Against the blank, whose HfO₂ itself opens about two bridges, they change by +1.5 ± 0.2 and −2.8 ± 0.3.\nThickness added to the stack with no layer: +1.58 ± 0.03 Å. The melt was held 1.57 Å taller, by an assumed 43.4 Å³ for each added cation with its oxygen, so this thickness mostly repeats an input.\nGap of the whole slab: 4.84 ± 0.06 eV, against 5.13 in the blank. It is r²SCAN's mean of 3.84 eV, plus the 1.01 eV that HSE06 adds in 4 of the cells.\nIn r²SCAN the highest filled state lies 94% on O, with 26% in the two unmelted outer layers. In r²SCAN the lowest empty state lies 53% on O, 33% on Hf, 9% on Si, with 53% in the two unmelted outer layers. A state's shares are as our DFT code divides it among the atoms, and another division would give other shares.\nEnergy to take in a cation from BaO (space group 225, relaxed in r²SCAN in VASP): −1.88 ± 0.07 eV. It includes what the fast quench leaves in the glass.\nThe blank's layer has as many cations as this one. What HSE06 adds to the blank is taken from a blank with eight. No cell was tested for whether bonds still join the silica to the hafnia.\nr²SCAN's root mean square force on the melted atoms was 0.23 eV/Å before it relaxed them. The largest force left in a cell has a median of 0.10 eV/Å, and is at most 2.49.", "run_times": ["melt and quench of 2 cells with the learned potential PET-MAD, 64 runs (152 atoms): 2,449 to 5,325 s each on 4 vCPUs (AMD EPYC, Intel Xeon).", "r²SCAN relaxation in our DFT code, 127 runs (152 atoms): 85 to 1,193 s each on 16 vCPUs (AMD EPYC, Intel Xeon).", "HSE06 single point in our DFT code, 4 runs (152 atoms): 328 to 542 s each on 16 vCPUs (AMD EPYC)."]}